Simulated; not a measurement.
{"formula": "La3Ni7Ga4", "space_group": "C2/m", "property": "Bader charges", "method": {"name": "r²SCAN, with Bader's analysis of the density", "program": "our DFT code", "known_error": "In our tests on over 100 crystals, our DFT code's and VASP's mean charges of an element differed by 0.01 e in the median, and by about 0.3 e at most, in perchlorates, where our DFT code's match a calculation with all the electrons."}, "notes": ["Sites are numbered by element in the order of the structure's list, and are given only where an element's atoms differ by 0.05 e or more.", "A Bader charge is not an oxidation state: in a salt it's usually smaller, and in an alloy it also counts how the atoms share the space.", "Our own script averages the atoms' charges, and gives any maximum of the density on a bond between two like atoms of a non-metal or metalloid to those atoms.", "Electrons between the atoms, as in an electride, count as an atom's unless the density has a maximum there."], "structure": {"cell": {"a": 14.646, "b": 4.053, "c": 9.38, "beta": 122.97}, "sites": [["La", "2a", 0, 0, 0], ["La", "4i", 0.3126, 0, 0.3261], ["Ni", "2c", 0, 0, 0.5], ["Ni", "4i", 0.1093, 0, 0.8256], ["Ni", "4i", 0.3451, 0, 0.734], ["Ni", "4i", 0.5007, 0, 0.7001], ["Ga", "4i", 0.1095, 0, 0.377], ["Ga", "4i", 0.3199, 0, 0.9907]], "relaxed_in": "r²SCAN", "starting_structure": "a calculated one from the Alexandria database"}, "values": {"mean_charges_e": {"La": 1.38, "Ni": -0.51, "Ga": -0.15}, "charges_of_unlike_sites_e": {"Ni1": -0.42, "Ni2": -0.54, "Ni3": -0.64, "Ni4": -0.38}, "mean_basin_volumes_Å3": {"La": 20.4, "Ni": 15.1, "Ga": 16.7}}, "ground_state": {"method": "r²SCAN", "program": "our DFT code", "energy_above_hull_meV_per_atom": 57, "magnetic_order": "none"}, "run_times": {"this_property": ["Our DFT code, r²SCAN single point with Bader charges (14 atoms, 384 k-points): 34 s on 16 vCPUs (AMD EPYC)."]}}